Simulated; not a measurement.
{"formula": "Na14Cd2O9", "space_group": "P-3", "property": "Bader charges", "method": {"name": "r²SCAN, with Bader's analysis of the density", "program": "our DFT code", "known_error": "In our tests on over 100 crystals, our DFT code's and VASP's mean charges of an element differed by 0.01 e in the median, and by about 0.3 e at most, in perchlorates, where our DFT code's match a calculation with all the electrons."}, "notes": ["Sites are numbered by element in the order of the structure's list, and are given only where an element's atoms differ by 0.05 e or more.", "A Bader charge is not an oxidation state: in a salt it's usually smaller, and in an alloy it also counts how the atoms share the space.", "Our own script averages the atoms' charges, and gives any maximum of the density on a bond between two like atoms of a non-metal or metalloid to those atoms.", "The remaining notes are on the crystal's structure and ground state.", "The gap of an oxide of Zn, Cd, In or tetravalent Sn in r²SCAN is often half the real one."], "structure": {"cell": {"a": 6.728, "c": 9.374}, "sites": [["Na", "2c", 0, 0, 0.2539], ["Na", "6g", 0.0411, 0.3583, 0.0922], ["Na", "6g", 0.0609, 0.6867, 0.4094], ["Cd", "2d", "1/3", "2/3", 0.7403], ["O", "1a", 0, 0, 0], ["O", "2d", "1/3", "2/3", 0.9753], ["O", "6g", 0.0388, 0.6947, 0.6598]], "relaxed_in": "r²SCAN", "starting_structure": "a calculated one from the Materials Project"}, "values": {"mean_charges_e": {"Na": 0.83, "Cd": 0.98, "O": -1.51}, "charges_of_unlike_sites_e": {"O1": -1.63, "O2": -1.5, "O3": -1.5}, "mean_basin_volumes_Å3": {"Na": 9.3, "Cd": 19.8, "O": 22.0}}, "ground_state": {"method": "r²SCAN", "program": "our DFT code", "energy_above_hull_meV_per_atom": 2, "magnetic_order": "none"}, "run_times": {"this_property": ["Our DFT code, r²SCAN single point with Bader charges (25 atoms, 150 k-points): 11 s on 16 vCPUs (AMD EPYC)."]}}